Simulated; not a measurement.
{"film": "amorphous In–Ga–Zn oxide (In:Ga:Zn = 5:1:6)", "defect": "an oxygen vacancy", "method": "Plane-wave PAW DFT in VASP 6.6.1, with the potentials In_d, Ga_d_GW, Zn, O and H, at 450 eV, in a periodic amorphous cell of about 72 metal atoms, made self-consistent at the one k-point (¼, ¼, ¼). Each run begins with a rough one in PBEsol, which in a charged cell gives a BRMIX warning, as it starts from neutral atoms. Every run is a single point at a structure that r²SCAN relaxed in our DFT code, in a cell that a learned potential had quenched. A defect's structure is a minimum from a search about one site. It needn't be the lowest there, nor its charge the stable one. The cell has one defect for about 100 O, and a uniform background cancels any charge. Its O are matched to the perfect film's by the least movement, which also names any vacant site, and a distance from the defect is from the nearest of that site and its H. The O K edge is the absorption of X-rays by one O's 1s electron, in the dipole approximation, as the mean of three polarisations. The cell is made self-consistent, without spin, with a whole 1s electron or half of one taken from that O and from the cell, in the meta-GGA r²SCAN or LAK. With that density held, the empty levels are found at four special k-points. A line's energy is its level, plus the cost in total energy of the whole hole in the same functional, plus one constant for each method, which puts crystalline ZnO's highest peak at 537.6 eV, the median of seven published spectra, which span 1.1 eV. Lines are Gaussians, 1 eV wide at half height, and there are no vibrations or excitations of a second electron. Everything is for 528 to 548 eV. The edge is where the cross-section first reaches 0.25 Mb, the mean energy is weighted by it, and a peak is a maximum that stands out by 3% of the highest. An initial-state shift is the depth of r²SCAN's 1s level with no hole, less the mean in the perfect cell. For that, the levels of the half of the atoms that lie furthest from the defect are aligned with the perfect cell's. The O is the hydroxyl's, or at a vacancy the one within 4 Å whose level the vacancy changes most, up or down. It's compared with the O at the same site of the perfect film. A film's spectrum would be the mean over all its O. The initial-state shifts aren't corrected for the charged defect's periodic images or background. In, Ga and Zn count as bonded to O within 2.65, 2.35 and 2.5 Å, and to H within 2.45, 2.2 and 2.25, and H to O within 1.3.", "film's_making": "The film is modelled by 7 cubic, periodic and stoichiometric cells of 162 atoms, with no surface and no hydrogen of their own. A learned potential cooled each from a melt, at 10 K/ps from 1,900 to 700 K, at no pressure. 1 more of this film's cells was dropped for beginning to crystallise. r²SCAN relaxed the cells to zero pressure, though a cube keeps a shear stress of about 1 GPa, and aged them: it put a vacancy (neutral, and +2) or a proton at each O, or a hydride beside each metal atom, relaxed, undid that and relaxed again, and kept any form that was over 0.04 eV lower with no O–O or metal–metal bond. A wider search can still find lower ones. A sputtered or ALD film isn't made so, and its structure may differ.", "known_errors": "At three sites in r²SCAN with a whole hole, a 3×3×3 mesh in place of the four k-points changed the cross-section by 1% on average, and moved the edge and peaks by at most 0.1 eV, though a faint peak can come or go. No larger cell was tried, and no second code has repeated a spectrum.", "lab_check": "Six measured peaks of crystalline β-Ga₂O₃, In₂O₃ and Mg(OH)₂ were compared with our nearest ones. On the scale that we had fixed beforehand, from the highest peaks of ZnO and MgO, r²SCAN's with a whole hole were 1.0 eV off on average, or 30% of the peaks' spacing, which misses our bar of 15%. That matched different peaks of MgO, so after seeing the spectra we set the scale here on ZnO alone. On it the miss is 0.5 eV (15%) with a whole hole in either functional, which is no fresh test. Half a hole does as well on the oxides, but gives no separate first peak in the hydroxide. The heights weren't checked, and we found no measured spectrum of a film like these or of a defect.", "series": "O K edges: oxygen vacancies in amorphous In–Ga–Zn oxide (In:Ga:Zn = 5:1:6)", "cell": {"name": "cell 7, site 101", "atoms_with_no_defect": "In30 Ga6 Zn36 O90", "side_Å": 12.73, "film's_density_g/cm³": 6.14}, "charge": "+2", "metals_about_the_vacant_site_in_the_perfect_film": "In2Zn2", "atoms_within_4_Å_of_the_defect_or_described_below,_by_their_numbers_in_this_cell,_xyz_in_Å": "the vacant site: 0.00 0.00 0.00; In 19: -0.07 -0.48 -2.12; O 152: 1.60 0.71 -1.57; Zn 45: 0.86 2.22 -0.59; Zn 71: 0.51 -2.21 0.98; O 91: 0.35 -2.27 -1.08; O 141: 0.80 -0.85 2.45; Zn 49: 2.84 -0.27 -0.38; O 149: -1.50 -2.60 0.80; O 103: 0.94 2.66 1.31; O 126: -0.91 2.92 -0.73; Zn 53: -2.36 1.77 -1.18; O 140: -2.17 -1.45 -1.82; O 72: -1.45 1.00 -2.70; O 153: 2.59 -2.00 0.59; O 151: -3.29 0.51 0.08; In 27: -2.99 -1.23 1.14; In 16: 1.46 1.33 2.81; O 92: 3.08 0.68 1.39; O 76: -2.22 -0.26 2.73; Zn 43: -1.48 -3.14 -1.06; Zn 44: -0.81 3.70 1.14", "about_this_form": ["The film doesn't go back once this defect is undone, so its changes include a lasting rearrangement."], "O": "atom 152", "is": "the most changed O within 4 Å", "neighbours_(and_how_many_O_each_metal_has)": "Zn at 1.95 Å (4 O), Zn at 1.98 Å (4 O), In at 2.13 Å (5 O), Zn at 2.21 Å (4 O)", "from_the_defect_Å": 2.35, "in_the_perfect_film": "Zn at 1.96 Å (4 O), Zn at 1.98 Å (4 O), Zn at 2.03 Å (5 O), In at 2.14 Å (5 O)", "moved_from_there_Å": 0.29, "initial-state_shift_in_r²SCAN_eV": 0.96, "of_which_the_change_from_the_perfect_film_eV": 0.53, "absorption_in_the_perfect_film": {"cross-section_in_Mb_at_every_0.5_eV_from_528_eV": {"r²SCAN, whole hole": "0.00 0.00 0.00 0.00 0.00 0.00 0.02 0.07 0.19 0.35 0.59 0.99 1.44 1.45 1.19 1.00 0.84 0.70 0.60 0.54 0.50 0.45 0.43 0.41 0.37 0.35 0.34 0.32 0.32 0.34 0.35 0.38 0.44 0.46 0.48 0.50 0.52 0.56 0.57 0.51 0.45", "r²SCAN, half a hole": "0.00 0.00 0.00 0.00 0.01 0.02 0.05 0.13 0.23 0.34 0.48 0.82 1.25 1.43 1.39 1.34 1.22 1.00 0.82 0.74 0.66 0.63 0.58 0.51 0.45 0.41 0.39 0.38 0.39 0.38 0.40 0.46 0.50 0.51 0.53 0.55 0.60 0.63 0.62 0.56 0.49", "LAK, whole hole": "0.00 0.00 0.00 0.00 0.00 0.01 0.03 0.09 0.22 0.40 0.70 1.13 1.46 1.35 1.08 0.92 0.77 0.66 0.57 0.52 0.49 0.44 0.41 0.38 0.34 0.33 0.32 0.30 0.30 0.32 0.33 0.36 0.42 0.46 0.48 0.50 0.51 0.56 0.55 0.49 0.43"}, "peaks_in_eV_(and_Mb)": {"r²SCAN, whole hole": "534.2 (1.51), 546.8 (0.57)", "r²SCAN, half a hole": "534.5 (1.43), 546.6 (0.63)", "LAK, whole hole": "534.1 (1.48), 546.7 (0.57)"}, "edge_eV": {"r²SCAN, whole hole": 532.2, "r²SCAN, half a hole": 532.08, "LAK, whole hole": 532.11}, "mean_energy_eV": {"r²SCAN, whole hole": 538.75, "r²SCAN, half a hole": 538.85, "LAK, whole hole": 538.65}}, "absorption_with_the_defect": {"cross-section_in_Mb_at_every_0.5_eV_from_528_eV": {"r²SCAN, whole hole": "0.00 0.00 0.00 0.00 0.00 0.01 0.07 0.19 0.31 0.43 0.66 0.99 1.28 1.44 1.24 0.88 0.78 0.82 0.79 0.64 0.49 0.48 0.48 0.44 0.38 0.34 0.32 0.29 0.27 0.29 0.31 0.30 0.31 0.33 0.32 0.31 0.33 0.41 0.48 0.48 0.43", "r²SCAN, half a hole": "0.00 0.00 0.00 0.00 0.00 0.03 0.10 0.24 0.39 0.47 0.60 0.88 1.21 1.37 1.30 1.14 1.08 1.16 1.13 0.86 0.71 0.70 0.66 0.58 0.49 0.44 0.39 0.34 0.35 0.36 0.35 0.36 0.38 0.37 0.34 0.34 0.39 0.47 0.51 0.47 0.42", "LAK, whole hole": "0.00 0.00 0.00 0.00 0.00 0.03 0.10 0.20 0.32 0.48 0.78 1.08 1.29 1.36 1.09 0.81 0.77 0.81 0.75 0.59 0.46 0.45 0.46 0.42 0.36 0.32 0.30 0.28 0.26 0.28 0.30 0.29 0.30 0.32 0.32 0.31 0.34 0.42 0.48 0.46 0.40"}, "peaks_in_eV_(and_Mb)": {"r²SCAN, whole hole": "534.5 (1.44), 547.2 (0.49)", "r²SCAN, half a hole": "534.6 (1.37), 536.7 (1.18), 546.9 (0.51)", "LAK, whole hole": "534.3 (1.37), 547.1 (0.48)"}, "edge_eV": {"r²SCAN, whole hole": 531.77, "r²SCAN, half a hole": 531.52, "LAK, whole hole": 531.73}, "mean_energy_eV": {"r²SCAN, whole hole": 538.15, "r²SCAN, half a hole": 538.24, "LAK, whole hole": 538.06}}, "change_from_the_perfect_film_eV": {"edge": {"r²SCAN, whole hole": -0.43, "r²SCAN, half a hole": -0.56, "LAK, whole hole": -0.38}, "mean energy": {"r²SCAN, whole hole": -0.59, "r²SCAN, half a hole": -0.61, "LAK, whole hole": -0.59}}, "run_times": ["r²SCAN ground state, with core levels and field gradients, in VASP, 2 runs (161 to 162 atoms): 623 to 732 s each on 16 vCPUs (AMD EPYC, Intel Xeon).", "r²SCAN single point with a core hole, and its absorption at that density, in VASP, 2 runs (161 to 162 atoms): 1,322 to 1,567 s each on 16 vCPUs (AMD EPYC).", "r²SCAN single point with half a core hole, and its absorption at that density, in VASP, 2 runs (161 to 162 atoms): 1,459 to 1,899 s each on 16 vCPUs (AMD EPYC).", "LAK single point with a core hole, and its absorption at that density, in VASP, 2 runs (161 to 162 atoms): 2,145 to 2,790 s each on 16 vCPUs (AMD EPYC).", "LAK ground state, with core levels and field gradients, in VASP, 2 runs (161 to 162 atoms): 744 to 1,025 s each on 16 vCPUs (AMD EPYC)."]}